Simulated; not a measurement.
{"formula": "Li2EuGeS4", "space_group": "I-42m", "property": "band gap and magnetic moments under pressure", "method": {"name": "r²SCAN, from cells of slightly less and more volume with the shape and atoms relaxed, at 0 K", "program": "dft", "known_error": "In our tests of r²SCAN on nine mostly stiff crystals without moments, the gap's dE/d ln V was on average 1.0 eV from the measured one and its dE/dP 7 meV per GPa, though a soft crystal's error per GPa can be many times that, and those tests say nothing of a magnet's slopes."}, "notes": ["The remaining notes are on the crystal's structure and ground state.", "r²SCAN can make the volume of a compound of divalent Eu 5% too small.", "r²SCAN puts europium's filled 4f states too high, so the real gap may be much wider than r²SCAN's.", "r²SCAN can choose the wrong magnetic order, or give one to a crystal that really has none."], "caution": "The crystal's structure or ground state is in some doubt; see the notes after the results.", "structure": {"cell": {"a": 6.539, "c": 7.691}, "sites": [["Li", "4d", 0, 0.5, 0.25], ["Eu", "2a", 0, 0, 0], ["Ge", "2b", 0, 0, 0.5], ["S", "8i", 0.1973, 0.1973, 0.336]], "relaxed_in": "r²SCAN", "starting_structure": "a measured one from the Crystallography Open Database"}, "values": {"gap_slope_with_pressure_meV_per_GPa": -33.0, "gap_slope_with_log_volume_eV": 1.46, "least_direct_gap_slope_with_log_volume_eV": 1.44, "log_moment_slope_with_log_volume": 0.02, "hydrostatic_bulk_modulus_GPa": 44.1}, "ground_state": {"method": "r²SCAN", "program": "dft", "energy_above_hull_meV_per_atom": 0, "band_gap_eV": 0.36, "magnetic_order": "antiferromagnetic", "kind_of_order_is_decided_in_this_method": false}, "notes_on_the_results": {"notes": ["With 1% less and more volume (steps of 0.01 in ln V), and the shape and atoms relaxed, in the same magnetic order, the pressure changes by +0.45 and −0.43 GPa, which is a bulk modulus of 44.1 GPa. Each 1% of volume changes a by 0.24% and c by 0.52%.", "The r²SCAN gap changes by −14 meV when squeezed and by +15 meV when stretched, so dE/d ln V is 1.46 eV and dE/dP is −33.0 meV per GPa.", "The least direct gap changes by −14 meV when squeezed and by +15 meV when stretched, so its dE/d ln V is 1.44 eV and its dE/dP is −32.6 meV per GPa.", "The integral of the spin density's size, which is 0.89 μB per atom, changes by −0.02% when squeezed and by +0.02% when stretched, so d ln m/d ln V is 0.02.", "The remaining notes are on the crystal's structure and ground state.", "The magnetic order is undecided, since the lowest states are too close to rank with confidence."]}, "run_times": {"this_property": ["r²SCAN relaxation in a fixed cell, 5 runs (16 atoms, 108 k-points, spin-polarised): from 18 s (2 steps) to 28 s (4 steps) on 16 vCPUs, summing to 1.8 min.", "r²SCAN single point with band energies, 3 runs (16 atoms, 108 k-points, bands at 15 k-points, spin-polarised): 12 to 15 s each on 16 vCPUs (AMD EPYC), summing to 40 s.", "Together these used 40 vCPU-minutes."]}}